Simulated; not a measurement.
{"material": "amorphous B₇₈N₂₂ at 2.094 g/cm³", "nominal_atomic_percent": {"B": 78.0, "N": 22.0}, "how_its_cells_were_made": "Learned potentials (NEPs) cooled 6 melts of about 100 atoms (starting temperature 3100 to 3300 K) at 6.8 to 28 K/ps, at the stated density. Of several coolings of each, the amorphous one of lowest energy was annealed by the learned potential PET-MAD. The amorphous ones were 5 from NEP89. VASP, in r²SCAN+rVV10 without spin, then relaxed each glass's atoms at 0 K. Springs hindered gas molecules from forming while it was hot. The density is an input. So fast a quench leaves far more dangling bonds than a real film has, and the composition may really crystallise or unmix.", "caution": "Some of these results are doubtful; see the notes after them.", "remarks": ["Some of these results are doubtful; see the notes after them."], "cells": 5, "density": {"method": "It's an input.", "g_per_cm3": 2.09}, "pressure": {"method": "The static pressure at that density, in r²SCAN+rVV10 by our DFT code.", "known_error": "It was within 1.5 GPa of VASP's in 19 films. It depends on the quench, and isn't a prediction of a deposited film's stress.", "gpa": -2.2}, "thermal_conductivity": {"method": "Calculated by the harmonic theory of Allen and Feldman, in r²SCAN+rVV10 without spin, by our plane-wave PAW DFT code. That relaxed each cell's atoms again at its volume, to 0.003 eV/Å, and found its force constants by perturbation theory, at 500 eV and the k-point (¼, ¼, ¼). They were interpolated to 4×4×4 wavevectors, with the long-ranged forces of the Born charges. Those forces are left out in cells 1, 2 and 3, and the levels there are smeared by 0.05 eV. A mode's diffusivity sums its couplings to the others by the heat flux, and we gave that sum's delta function a Gaussian's standard deviation of 2.2 meV, which is four spacings of the lower half of the modes. The modes have Bose–Einstein statistics, and the structure is frozen at every temperature. Anharmonicity, the long free paths of sound waves, any electrons' heat and a film's interfaces are left out.", "known_error": "It failed its check, and can read far too low. For 17 films of silicon nitride, silicon and carbon at room temperature, it gave a median 0.7 of the measured value, and 0.4 to 1.0 for eight in ten. It told them apart no better than one constant does. Hydrogenated silicon came out at a third of the measured value, and a bulk diamond-like carbon at under a tenth. Three carbon films read 0.8 to 1.5 at room temperature, and 0.4 to 0.9 at 100 K.", "numerical_tests": "In tests on ten networks' cells, more k-points moved the value at 300 K by 1% or less, and the Born charges' forces by up to 3%. Twice the atoms raised silicon's by 11%. VASP's force constants, with our own sum, agreed within about 1% in one cell.", "cautions": ["Some of these results are doubtful; see the notes after them."], "at_300_k_w_per_m_k": 1.38, "its_standard_error_over_the_cells": 0.03, "by_cell_at_300_k_w_per_m_k": {"1": 1.3, "2": 1.32, "3": 1.41, "4": 1.41, "5": 1.45}, "thermal_diffusivity_at_300_k_mm2_per_s": 0.645, "by_temperature_w_per_m_k": {"100 K": 0.404, "150 K": 0.698, "200 K": 0.969, "250 K": 1.2, "300 K": 1.38, "400 K": 1.64, "500 K": 1.8, "600 K": 1.91}, "notes_on_the_results": {"cautions": ["In every cell, halving or doubling the Gaussian changes the value at 100 K by 16 to 22%.", "Cell 1: Its response to a field was very uneven, or off by over 10% by the program's estimate, so it was run again without the field.", "Cell 2: Its response to a field was very uneven, or off by over 10% by the program's estimate, so it was run again without the field."]}}, "minimum_thermal_conductivity": {"method": "Cahill and Pohl's formula, for comparison, with the speeds of sound from Voigt's averages of VASP's r²SCAN+rVV10 elastic constants. For those a learned potential proposed how the ions follow a strain.", "known_error": "For 17 films, the value at 300 K was a median 0.75 of the measured one, and 0.55 to 1.5 for eight in ten. It told them apart no better than one constant does.", "longitudinal_and_transverse_speeds_km_per_s": [11.1, 6.61], "at_300_k_w_per_m_k": 1.8, "at_high_temperature_w_per_m_k": 3.1}, "thermodynamics": {"method": "Our harmonic sums over the same r²SCAN+rVV10 modes of our DFT code, at constant volume.", "known_error": "They weren't checked against measurements. They leave out anharmonicity, expansion, the glass transition and the configurational entropy.", "heat_capacity_j_per_g_k": {"100 K": 0.184, "150 K": 0.391, "200 K": 0.616, "250 K": 0.83, "300 K": 1.02, "400 K": 1.32, "500 K": 1.54, "600 K": 1.69}, "vibrational_entropy_at_300_k_j_per_k_and_mole_of_atoms": 7.66, "zero_point_energy_mev_per_atom": 130.0}, "vibrations": {"method": "Our sums over the same harmonic r²SCAN+rVV10 modes and Allen–Feldman diffusivities of our DFT code, with the cells pooled. A participation ratio is 1 where all atoms share a mode's energy equally.", "known_error": "They weren't checked against measurements. In four cells of various glasses, VASP's wavenumbers agreed within about 5 cm⁻¹ (root mean square). So small a cell describes the lowest band poorly, and overstates a localised mode's participation ratio.", "columns": ["per cent of the modes", "their mean diffusivity in mm²/s", "per cent of the conductivity at 300 K", "their mean participation ratio at Γ", "per cent of the infrared intensity at Γ, by the Born charges of cells 4 and 5"], "by_wavenumber_per_cm": {"0 to 100": [0.6, 3.498, 6.6, null, 0.0], "100 to 200": [4.3, 1.118, 15.0, 0.33, 1.0], "200 to 300": [7.0, 0.836, 17.0, 0.4, 0.9], "300 to 400": [8.5, 0.703, 15.6, 0.43, 1.6], "400 to 500": [10.4, 0.6, 14.1, 0.45, 2.2], "500 to 600": [12.0, 0.532, 12.1, 0.48, 2.1], "600 to 700": [12.2, 0.502, 9.5, 0.47, 2.7], "700 to 800": [10.1, 0.429, 5.4, 0.43, 4.1], "800 to 900": [7.3, 0.335, 2.4, 0.32, 3.4], "900 to 1000": [6.5, 0.24, 1.1, 0.26, 6.0], "1000 to 1100": [6.0, 0.173, 0.6, 0.22, 7.2], "1100 to 1200": [5.2, 0.117, 0.2, 0.17, 13.6], "1200 to 1300": [4.9, 0.113, 0.2, 0.14, 16.2], "1300 to 1400": [3.1, 0.163, 0.1, 0.13, 24.2], "1400 to 1500": [1.6, 0.242, 0.1, 0.1, 11.6], "1500 to 1600": [0.4, 0.037, 0.0, 0.05, 3.3], "1800 to 1900": [0.1, 0.0, 0.0, 0.02, 0.0]}}, "notes_on_the_results": {"caution": ["Some or all of this glass's cells have partly unmixed, into domains about as wide as a cell. So the values can depend on the cell's size, and needn't be a uniform glass's."], "remarks": ["1 of the 6 melts ended with crystallites or stacked layers, and is left out."]}, "run_times": ["r²SCAN+rVV10 relaxation, perturbation theory with a field and Allen–Feldman sums in our DFT code, 4 runs (100 atoms): 292 to 412 s each on 16 vCPUs (AMD EPYC).", "r²SCAN+rVV10 relaxation, perturbation theory and Allen–Feldman sums in our DFT code, 3 runs (100 atoms): 292 to 331 s each on 16 vCPUs (AMD EPYC)."]}